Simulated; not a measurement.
{"formula": "Mn2Cu2Al3", "space_group": "Cmmm", "property": "electric field gradients and quadrupole couplings", "method": {"name": "r²SCAN", "program": "dft", "known_error": "In our tests on 74 crystals, none a known magnet or with a U, 83 quadrupole couplings lay typically 10% from the measured ones, but small ones can be far off, and in four salts with nearly degenerate d orbitals Fe's Mössbauer splittings were mostly 1.6 to 3 times too large."}, "notes": ["The gradients are for atoms at rest. Vzz is the tensor's principal value of largest size. A coupling is the size of eQVzz/h, for the isotope's tabulated quadrupole moment Q (Stone, IAEA, INDC(NDS)-0833, 2021). A site's number counts its element's sites in the structure's order.", "The gradients are those of the magnetic state, whose order, uneven filling of the orbitals or slight distortion can give a site a gradient or an asymmetry that the structure's symmetry forbids. Where it makes a site's atoms differ, the largest is given. An NQR line leaves out the hyperfine field of that order, which would split it.", "The remaining notes are on the crystal's structure and ground state.", "r²SCAN can give a metal moments that are too large, or that the real one lacks, and can choose the wrong order."], "caution": "Some of these results are doubtful; see the notes after them.", "structure": {"cell": {"a": 3.848, "b": 18.226, "c": 2.7}, "sites": [["Mn", "4i", 0, 0.0726, 0], ["Cu", "4i", 0, 0.2109, 0], ["Al", "2c", 0.5, 0, 0.5], ["Al", "4j", 0, 0.3443, 0.5]], "relaxed_in": "r²SCAN", "starting_structure": "a calculated one from the Alexandria database"}, "values": {"sites": {"Mn": {"Vzz_1e21_V_per_m2": 5.62, "asymmetry": 0.06, "isotope": "55Mn", "quadrupole_coupling_size_MHz": 44.8, "highest_NQR_line_MHz": 13.4}, "Cu": {"Vzz_1e21_V_per_m2": 2.45, "asymmetry": 0.12, "Vzz_axis": "along c", "isotope": "63Cu", "quadrupole_coupling_size_MHz": 13.0, "highest_NQR_line_MHz": 6.52}, "Al1": {"Vzz_1e21_V_per_m2": 1.43, "asymmetry": 0.81, "isotope": "27Al", "quadrupole_coupling_size_MHz": 5.08, "highest_NQR_line_MHz": 1.39}, "Al2": {"Vzz_1e21_V_per_m2": -0.94, "asymmetry": 0.75, "isotope": "27Al", "quadrupole_coupling_size_MHz": 3.34, "highest_NQR_line_MHz": 0.921}}}, "ground_state": {"method": "r²SCAN", "program": "dft", "energy_above_hull_meV_per_atom": 53, "magnetic_order": "antiferromagnetic"}, "notes_on_the_results": {"notes": ["By Löwdin's projections, Cu's d orbitals hold 9.73 electrons, and dxy + dx²−y² − (dxz + dyz)/2 − dz² is −0.02, with z along the axis of Vzz. These counts move charge from anions to cations, so they compare only between sites with like neighbours, and to about 0.03 electron. A positive imbalance makes Vzz more positive, but uneven p orbitals, which aren't counted, often outweigh it.", "At Mn, Al1 and Al2, a coarser mesh of k-points may change the gradient by up to a quarter, or by 0.04 × 10²¹ V/m² where it is small.", "Where the asymmetry is near 1, Vzz's sign and axis say little."]}, "run_times": {"this_property": ["r²SCAN single point with electric field gradients, 2 runs (14 atoms, spin-polarised): 23 s (480 k-points) and 40 s (960 k-points) on 16 vCPUs (AMD EPYC).", "r²SCAN single point (14 atoms, 480 k-points, spin-polarised): 31 s on 16 vCPUs (AMD EPYC).", "Together these used 25 vCPU-minutes."]}}